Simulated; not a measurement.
{"formula": "V4OF11", "space_group": "P-1", "property": "band gap", "method": {"name": "HSE06, without phonons or spin–orbit coupling", "program": "dft", "known_error": "In our tests on seven magnetic oxides of Ti or V, HSE06's gap was 0.9 to 2.2 eV wider than the measured one."}, "notes": ["Whether the gap is direct is left open, since the calculated cell is nearly 4 copies of a smaller one, whose bands it folds together.", "Excitations within a partly filled d shell can absorb light far below this gap.", "The remaining notes are on the crystal's structure and ground state.", "r²SCAN+U can choose the wrong magnetic order, or give one to a crystal that really has none."], "caution": "The crystal's structure or ground state is in some doubt; see the notes after the results.", "structure": {"cell": {"a": 5.095, "b": 5.345, "c": 16.953, "alpha": 88.81, "beta": 81.85, "gamma": 61.47}, "sites": [["V", "1a", 0, 0, 0], ["V", "1g", 0, 0.5, 0.5], ["V", "2i", 0.2336, 0.3552, 0.1238], ["V", "2i", 0.2507, 0.8774, 0.625], ["V", "2i", 0.4958, 0.7443, 0.2503], ["O", "2i", 0.0947, 0.1766, 0.0841], ["F", "2i", 0.0117, 0.1779, 0.5622], ["F", "2i", 0.0171, 0.7032, 0.068], ["F", "2i", 0.0596, 0.9628, 0.2842], ["F", "2i", 0.0659, 0.4759, 0.7831], ["F", "2i", 0.0687, 0.6495, 0.5914], ["F", "2i", 0.4215, 0.7735, 0.9623], ["F", "2i", 0.4265, 0.5784, 0.1616], ["F", "2i", 0.4415, 0.0965, 0.6587], ["F", "2i", 0.4304, 0.286, 0.4653], ["F", "2i", 0.4867, 0.06, 0.188], ["F", "2i", 0.5051, 0.4308, 0.3133]], "relaxed_in": "r²SCAN+U (U = 1 eV on V)", "starting_structure": "a calculated one from the Materials Project"}, "values": {"band_gap_eV": 2.9, "gap_type": null, "least_direct_gap_eV": null, "sizes_of_the_largest_moments_within_atomic_spheres_μB": {"V": 1.54, "O": 0.16}}, "ground_state": {"method": "r²SCAN+U", "program": "dft", "energy_above_hull_meV_per_atom": 0, "band_gap_eV": 1.12, "magnetic_order": "ferromagnetic", "kind_of_order_is_decided_in_this_method": false}, "notes_on_the_results": {"notes": ["The remaining notes are on the crystal's structure and ground state.", "The magnetic order is undecided, since the lowest states are too close to rank with confidence."]}, "run_times": {"this_property": ["HSE06 single point with band energies (32 atoms, 16 k-points, bands at 5 k-points, spin-polarised): 4.3 min on 16 vCPUs (Intel Xeon)."]}}